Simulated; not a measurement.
{"formula": "HgSn2Br6", "space_group": "C2/m", "property": "band gap", "method": {"name": "HSE06, without phonons or spin–orbit coupling, but for the values that name the coupling", "program": "dft", "known_error": "In our tests on 31 oxides and halides of Zn, Cd, Ga, In, Ge, Sn or Sb, HSE06's gap was nearly always narrower than the measured one, by 0.55 eV on average."}, "notes": ["HSE06's band edges were sought on its k-mesh, at points where the ground state's bands lie at or near their edges, and where its own levels pointed to a narrower gap. So a place that symmetry doesn't fix is usually taken from those bands, and is only rough.", "The change that spin–orbit coupling makes to the gap is from HSE06 made self-consistent with it.", "If this is a halide perovskite, its gap with the coupling is far too narrow: in our tests by 0.5 eV with germanium, and in static cubic cells by 1.1 to 2.1 with tin and 1.5 with lead.", "Coordinates of k are in the reciprocal axes of the conventional cell."], "caution": "The crystal's structure or ground state is in some doubt; see the notes after the results.", "structure": {"cell": {"a": 14.71, "b": 4.245, "c": 8.816, "beta": 87.23}, "sites": [["Hg", "2a", 0, 0, 0], ["Sn", "4i", 0.3794, 0, 0.6316], ["Br", "4i", -0.0352, 0, 0.3009], ["Br", "4i", 0.2471, 0, 0.324], ["Br", "4i", 0.369, 0, 0.9476]], "relaxed_in": "r²SCAN+rVV10", "starting_structure": "a calculated one from the Alexandria database"}, "values": {"band_gap_eV": 2.64, "gap_type": "indirect", "valence_top_at": "zone-boundary point k = (1, 0, 0.5)", "conduction_bottom_at": "Γ", "least_direct_gap_eV": 2.9, "least_direct_gap_at": "near k = (0.83, 0, 0)", "band_gap_with_spin_orbit_eV": 2.62, "least_direct_gap_with_spin_orbit_eV": 2.88}, "ground_state": {"method": "r²SCAN+rVV10", "program": "dft", "energy_above_hull_meV_per_atom": 15, "band_gap_eV": 2.04, "band_gap_with_spin_orbit_eV": 2.03, "magnetic_order": "none"}, "notes_on_the_results": {"notes": ["The remaining notes are on the crystal's structure and ground state.", "The crystal's relaxation moved far from the starting structure."]}, "run_times": {"this_property": ["HSE06 single point with band energies, 2 runs (9 atoms): 12 s (16 k-points, bands at 2 k-points) and 23 s (48 k-points, bands at 3 k-points) on 16 vCPUs (Intel Xeon).", "HSE06+SOC single point with band energies (9 atoms, 16 k-points, bands at 2 k-points): 58 s on 16 vCPUs (Intel Xeon).", "Together these used 25 vCPU-minutes."]}}